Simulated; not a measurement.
{"formula": "TlRhF6", "space_group": "C2/m", "property": "relaxed structure and formation energy", "method": {"name": "r²SCAN+rVV10", "program": "our DFT code", "known_error": "On layered crystals in our tests, it missed measured formation enthalpies by 0.08 eV per atom and volumes by 1.9% on average; but in 131 F-rich crystals, r²SCAN+rVV10, mostly without a U, made every volume smaller than the measured one, by 6% on average. Its competing phases and elements may have used any of our builds. Put on one zero, their energies agreed within 0.13 meV per atom in nine of ten, but about one magnetic run in fifty ended in another state."}, "notes": ["A learned potential took the relaxation's first steps, and DFT finished it. No distortion of lower symmetry was looked for, except any that an order of spins or orbitals brings, so the crystal may be unstable against one.", "The values with spin–orbit coupling rest on a further run, with no atom moved. All the others leave it out. In our tests on six compounds, our DFT code and VASP differed by 0.01 eV per atom on average in the coupling's effect on the formation energy.", "The hull is built from a list of measured and predicted phases of these elements, in the same method. Most of those were relaxed by a learned potential and then loosely by DFT, which in a few left the potential's cell as it was.", "In our tests the cohesive energies of 22 transition metals missed by 0.4 eV per atom on average, and a compound carries its elements' errors in proportion.", "Without spin–orbit coupling, which lowers free atoms of Tl, Pb, Bi and Po, the cohesive energy is too high.", "A label such as F1 counts that element's sites, in the structure's order.", "The formation energy is relative to hcp Tl, fcc Rh and F₂ molecules.", "Our list of phases has no other structure of this formula, so none was compared.", "In our tests on compounds of Rh, Ir, Pd, Pt or Au with oxygen or a halogen, the gap in r²SCAN+rVV10 was typically 30 to 50% narrower than HSE06's, which may itself be too wide."], "structure": {"cell": {"a": 5.317, "b": 7.925, "c": 5.15, "beta": 101.93}, "sites": [["Tl", "2a", 0, 0, 0], ["Rh", "2d", 0, 0.5, 0.5], ["F", "4i", 0.2138, 0, 0.6866], ["F", "8j", 0.1981, 0.3397, 0.7549]], "relaxed_in": "r²SCAN+rVV10", "before_relaxation": {"source": "a calculated one from the Alexandria database", "space_group": "C2/m", "cell": {"a": 5.427, "b": 8.544, "c": 5.304, "beta": 102.42}, "sites": [["Tl", "2a", 0, 0, 0], ["Rh", "2d", 0, 0.5, 0.5], ["F", "4i", 0.2231, 0, 0.6947], ["F", "8j", 0.2038, 0.3489, 0.745]]}}, "values": {"formation_energy_eV_per_atom": -1.877, "energy_above_hull_meV_per_atom": 72, "cohesive_energy_eV_per_atom": 3.56, "band_gap_eV": 1.16, "gap_is_direct": true, "least_direct_gap_eV": 1.16, "density_g_per_cm3": 6.59, "volume_Å3_per_atom": 13.27, "magnetic_order": "none", "formation_energy_with_spin_orbit_eV_per_atom": -1.861, "band_gap_with_spin_orbit_eV": 1.15, "least_direct_gap_with_spin_orbit_eV": 1.15, "dimensions_of_bonding": 2, "is_polar": false, "nearest_neighbours_Å": {"Rh–F": 1.96, "Tl–F": 2.16}, "neighbours": {"Tl": "6 F (2 at 2.16 and 4 at 2.22 Å) [TlF₆ octahedron, angles 70 to 110°]", "Rh": "6 F (2 at 1.96 and 4 at 1.97 Å) [RhF₆ octahedron, angles 80 to 100°]", "F1": "1 Rh at 1.96 Å and 1 Tl at 2.16 Å (Rh–F–Tl 162°)", "F2": "1 Rh at 1.97 Å and 1 Tl at 2.22 Å (Rh–F–Tl 104°)"}, "shortest_distances_of_other_pairs_Å": {"Tl–Rh": 3.3}, "lowest_mixture_of_other_formulas": [{"formula": "RhF3", "space_group": "R-3c", "share_of_atoms": 0.5, "formation_energy_eV_per_atom": -1.832, "structure_is_from": "the Materials Project"}, {"formula": "TlF3", "space_group": "Pnma", "share_of_atoms": 0.5, "formation_energy_eV_per_atom": -2.064, "structure_is_from": "the Materials Project"}], "energy_above_that_mixture_meV_per_atom": 72}, "notes_on_the_results": {"notes": ["Through its 6 F, Tl shares edges with 2 Rh, and corners with 2 Rh. Through its 6 F, Rh shares edges with 2 Tl, and corners with 2 Tl.", "The strongest bonds, judged by their lengths, form layers, and the shortest contact between those is F–F at 2.72 Å.", "No moments survive from a start with parallel spins.", "The band gap is direct, at Γ."]}, "run_times": {"relaxation_and_ground_state": ["The learned potential PET-MAD, first guess at the structure, which DFT may not use (8 atoms): 14 s on 4 vCPUs (Intel Xeon).", "Our DFT code, r²SCAN+rVV10 single point, 2 runs (8 atoms): 5 s (60 k-points) and 9 s (84 k-points, spin-polarised) on 4 vCPUs (Intel Xeon).", "Our DFT code, r²SCAN+rVV10 relaxation (8 atoms, 84 k-points, 8 steps): 13 s on 4 vCPUs (Intel Xeon).", "Our DFT code, r²SCAN+rVV10 relaxation (8 atoms, 392 k-points, 2 steps): 4 s on 16 vCPUs (AMD EPYC).", "Our DFT code, r²SCAN+rVV10 single point with band energies, 2 runs (8 atoms, 84 k-points): 6 s (bands at 5 k-points) and 13 s (bands at 158 k-points) on 4 vCPUs (Intel Xeon).", "Our DFT code, r²SCAN+rVV10+SOC single point with band energies (8 atoms, 60 k-points, bands at 11 k-points): 3 s on 16 vCPUs (AMD EPYC).", "Together these used 5.9 vCPU-minutes."]}}